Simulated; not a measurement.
{"series": "A metal's adatom takes a ligand from the terrace and desorbs (the metal and its face: Ta on Ta(110); the atoms of that element that it already has: 1; its other ligands, which are O atoms: 1; the atoms of that element on the cell's terrace: 1)", "what_changes": "the element that it takes", "about": "These values are gathered from the members' own records, and the series may have further members that aren't given here. A pair of members is compared in the methods that have both. The methods disagree on it if two put it in opposite orders, each by more than any stated margin, and it's otherwise too close to tell if one is within that margin. Signs are counted likewise. A percentage is null where the mean size is within the margin. Agreement between methods doesn't show that they're right.", "quantities": [{"quantity": "the barrier to the ligand's uptake, from the lowest earlier minimum, in eV"}, {"quantity": "the reaction energy of the ligand's uptake, to the lowest adsorbed product found, in eV", "methods_and_checks": ["Plane-wave PAW DFT on slabs in the DFT code, with no zero-point terms. A learned potential proposed the structures, r²SCAN+rVV10 converged them, and any other method is a single point on those. This sort of step hasn't been checked against measurements. In a related check of 14 measured bonds of H, O, Cl and I atoms to metals, r²SCAN+rVV10 overbound by a mean 12% (28% in the four with a halogen), where RPBE erred by 5%. RPBE has no dispersion term, so can put a state that dispersion binds, as it does a large adsorbed molecule, far too high. The methods' agreement is therefore also counted without it."], "agreement": {"margin": 0.03, "all methods but RPBE": {"on_each_pair's_order": {"agree": 1, "disagree": 0}}, "all methods": {"on_each_pair's_order": {"agree": 1, "disagree": 0}}, "rev-vdW-DF2 against r²SCAN+rVV10": {"on_each_pair's_order": {"agree": 1, "disagree": 0}, "mean_difference": -0.115, "mean_absolute_difference_as_percent_of_the_mean_size": 25.6}, "RPBE against r²SCAN+rVV10": {"on_each_pair's_order": {"agree": 1, "disagree": 0}, "mean_difference": -0.27, "mean_absolute_difference_as_percent_of_the_mean_size": 60.0}}}, {"quantity": "the desorption energy of the lowest adsorbed product found, in eV", "methods_and_checks": ["Plane-wave PAW DFT on slabs in the DFT code, with no zero-point terms. A learned potential proposed the structures, r²SCAN+rVV10 converged them, and any other method is a single point on those. This sort of step hasn't been checked against measurements. In a related check of 14 measured bonds of H, O, Cl and I atoms to metals, r²SCAN+rVV10 overbound by a mean 12% (28% in the four with a halogen), where RPBE erred by 5%. RPBE has no dispersion term, so can put a state that dispersion binds, as it does a large adsorbed molecule, far too high. The methods' agreement is therefore also counted without it."], "agreement": {"margin": 0.03, "all methods but RPBE": {"on_each_pair's_order": {"agree": 1, "disagree": 0}}, "all methods": {"on_each_pair's_order": {"agree": 1, "disagree": 0}}, "rev-vdW-DF2 against r²SCAN+rVV10": {"on_each_pair's_order": {"agree": 1, "disagree": 0}, "mean_difference": -0.58, "mean_absolute_difference_as_percent_of_the_mean_size": 11.2}, "RPBE against r²SCAN+rVV10": {"on_each_pair's_order": {"agree": 1, "disagree": 0}, "mean_difference": -1.84, "mean_absolute_difference_as_percent_of_the_mean_size": 35.7}}}, {"quantity": "the reaction energy, to the product in the gas, in eV", "methods_and_checks": ["Plane-wave PAW DFT on slabs in the DFT code, with no zero-point terms. A learned potential proposed the structures, r²SCAN+rVV10 converged them, and any other method is a single point on those. This sort of step hasn't been checked against measurements. In a related check of 14 measured bonds of H, O, Cl and I atoms to metals, r²SCAN+rVV10 overbound by a mean 12% (28% in the four with a halogen), where RPBE erred by 5%. RPBE has no dispersion term, so can put a state that dispersion binds, as it does a large adsorbed molecule, far too high. The methods' agreement is therefore also counted without it."], "agreement": {"margin": 0.03, "all methods but RPBE": {"on_each_pair's_order": {"agree": 1, "disagree": 0}}, "all methods": {"on_each_pair's_order": {"agree": 1, "disagree": 0}}, "rev-vdW-DF2 against r²SCAN+rVV10": {"on_each_pair's_order": {"agree": 1, "disagree": 0}, "mean_difference": -0.695, "mean_absolute_difference_as_percent_of_the_mean_size": 12.4}, "RPBE against r²SCAN+rVV10": {"on_each_pair's_order": {"agree": 1, "disagree": 0}, "mean_difference": -2.12, "mean_absolute_difference_as_percent_of_the_mean_size": 37.8}}}]}